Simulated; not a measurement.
{"formula": "Rh5IrPd2", "space_group": "I4/mmm", "property": "orbital make-up of the electronic states", "method": {"name": "r²SCAN, with Löwdin's projections of the states", "program": "our DFT code", "known_error": "In our tests on 61 crystals, our DFT code and VASP agreed within 0.05 eV on a centre and 1 point on a share nine times in ten, but another choice of orbitals often changes a share by 10 to 60% of itself, and typically moves a centre by 0.1 eV, or by 0.3 for an early metal's d and 0.7 for a metal's p."}, "notes": ["Our DFT code projects the states on free atoms' orbitals, made orthogonal by Löwdin's method, and our own script averages over energy, so counts and shares are approximate.", "A shell's centre is the mean energy of the middle 80% of its filled states, over all its element's atoms, and its marks are the means around their 10% and 90% points. Its count includes its share of the bonds, so a formally empty shell has one too.", "Energies are from the Fermi level, and states are counted down to −12 eV. A shell may have gaps between its marks, so its centre is a mean and needn't be a level. Weight in a distant band can pull a mark far out, and the centre too.", "Densities of states are of both spins, and are converged to about 5%, except beside narrow peaks and in dips. Those at the Fermi level are averaged over about 0.1 eV, so beside a steep edge they take in its tail.", "The rest of the states lies in shells that aren't named, such as most elements' outer s, or in no orbital, as between the atoms. Most metals' empty p shells aren't projected on, so their neighbours' counts and shares take in part of that weight.", "These states are calculated without spin–orbit coupling, which would split Ir 5d."], "structure": {"cell": {"a": 3.829, "c": 15.369}, "sites": [["Rh", "2a", 0, 0, 0], ["Rh", "8g", 0, 0.5, 0.1203], ["Ir", "2b", 0, 0, 0.5], ["Pd", "4e", 0, 0, 0.2492]], "relaxed_in": "r²SCAN", "starting_structure": "a calculated one from the Alexandria database"}, "values": {"filled_shells": {"Rh 4d": {"electrons_per_atom": 8.1, "centre_eV": -3.02, "lower_mark_eV": -5.6, "upper_mark_eV": -0.6}, "Ir 5d": {"electrons_per_atom": 7.7, "centre_eV": -3.82, "lower_mark_eV": -6.0, "upper_mark_eV": -0.8}, "Pd 4d": {"electrons_per_atom": 9.2, "centre_eV": -3.11, "lower_mark_eV": -5.1, "upper_mark_eV": -0.9}}, "states_at_the_fermi_level_per_eV_per_atom": 1.28, "mean_states_per_eV_per_atom_in_ranges_from_the_fermi_level": {"−1.5 to 0 eV": 1.31, "−0.3 to 0 eV": 1.27, "0 to 0.3 eV": 1.34, "0 to 1.5 eV": 0.93}, "shares_at_the_fermi_level_percent": {"Rh 4d": 60, "Pd 4d": 23, "Ir 5d": 12, "the rest": 5}, "states_at_the_fermi_level_per_eV_per_atom_of_its_element": {"Rh 4d": 1.23, "Ir 5d": 1.25, "Pd 4d": 1.19}}, "ground_state": {"method": "r²SCAN", "program": "our DFT code", "energy_above_hull_meV_per_atom": 44, "magnetic_order": "none"}, "notes_on_the_results": {"notes": ["Within 1.5 eV of the Fermi level the density of states, per eV and atom and averaged over about 0.1 eV, is highest (1.61) at +0.40 eV. Within 1.5 eV of the Fermi level it is lowest (0.23) at the upper end of that range."]}, "run_times": {"this_property": ["Our DFT code, r²SCAN single point with density of states (8 atoms, 10×10×10 k-mesh, 18×18×18 k-mesh for the density of states): 28 s on 16 vCPUs (AMD EPYC)."]}}